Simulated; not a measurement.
{"series": "Mg on Al in InAlP₂", "what_changes": "the dopant's concentration, and with it the shape of its ordered array", "about": "These values are gathered from the members' own records, and the series may have further members that aren't given here. A pair of members is compared in the methods that have both. The methods disagree on it if two put it in opposite orders, each by more than any stated margin, and it's otherwise too close to tell if one is within that margin. Signs are counted likewise. A percentage is null where the mean size is within the margin. Agreement between methods doesn't show that they're right.", "quantities": [{"quantity": "free electrons for each dopant, with holes negative", "methods_and_checks": ["Plane-wave PAW calculations in VASP 6.6.1 (our patched build) of ordered supercells with the undoped lattice, on r²SCAN's structures (with rVV10 in a layered host), with no spin–orbit coupling. Our own script unfolds their bands onto the host's."], "members": [{"member": "3.12% of the Al sites (3.4×10²⁰ cm⁻³)", "note": "In TASK the conduction edge is another state than in the other methods.", "r²SCAN": -1.0, "TASK": -1.0, "LAK": -1.0}, {"member": "6.25% of the Al sites (6.8×10²⁰ cm⁻³)", "note": "In TASK the conduction edge is another state than in the other methods.", "HSE06": -1.0, "r²SCAN": -1.0, "TASK": -1.0, "LAK": -1.0}, {"member": "12.5% of the Al sites (1.4×10²¹ cm⁻³)", "note": "In TASK the conduction edge is another state than in the other methods.", "HSE06": -1.0, "r²SCAN": -1.0, "TASK": -1.0, "LAK": -1.0}], "agreement": {"margin": 0.15, "all methods": {"on_each_member's_sign": {"agree": 3, "disagree": 0}, "on_each_pair's_order": {"agree": 0, "disagree": 0, "too_close_to_tell": 3}}, "TASK against r²SCAN": {"on_each_member's_sign": {"agree": 3, "disagree": 0}, "on_each_pair's_order": {"agree": 0, "disagree": 0, "too_close_to_tell": 3}, "mean_difference": 0.0, "mean_absolute_difference_as_percent_of_the_mean_size": 0.0, "mean_absolute_difference_in_changes_between_members_as_percent_of_their_mean_size": null}, "LAK against r²SCAN": {"on_each_member's_sign": {"agree": 3, "disagree": 0}, "on_each_pair's_order": {"agree": 0, "disagree": 0, "too_close_to_tell": 3}, "mean_difference": 0.0, "mean_absolute_difference_as_percent_of_the_mean_size": 0.0, "mean_absolute_difference_in_changes_between_members_as_percent_of_their_mean_size": null}, "HSE06 against r²SCAN": {"on_each_member's_sign": {"agree": 2, "disagree": 0}, "on_each_pair's_order": {"agree": 0, "disagree": 0, "too_close_to_tell": 1}, "mean_difference": 0.0, "mean_absolute_difference_as_percent_of_the_mean_size": 0.0, "mean_absolute_difference_in_changes_between_members_as_percent_of_their_mean_size": null}}}, {"quantity": "the change in the gap between the host's band edges, at the undoped lattice, in eV", "methods_and_checks": ["Plane-wave PAW calculations in VASP 6.6.1 (our patched build) of ordered supercells with the undoped lattice, on r²SCAN's structures (with rVV10 in a layered host), with no spin–orbit coupling. Our own script unfolds their bands onto the host's. None of these functionals has the carriers' dynamical screening, which narrows a real doped crystal's gap, and only the hybrid has part of their exchange. The gap's narrowing by carriers missed our check: for Si in β-Ga₂O₃ and Zn in GaAs, HSE06 gave only about 12% of that inferred from measurements, and the meta-GGAs about 5%. For 11 isovalent dopants in tetrahedral hosts and In₂O₃, HSE06's change of gap, with the lattice free, always had the measured sign, and a median error of 0.02 eV, or 18% (15 to 34% in the meta-GGAs). It missed our check on the differences between one host's dopants. The array's shape matters. For 147 dopants in two shapes of cell, scaled to one concentration, r²SCAN's change of gap differed by a median of 0.012 eV (28% of it), and for one in ten by over 0.04 eV, or more than its own size. The edges are the host's own, at Γ and at M, and each is the mean of any states that the dopant splits, at one k-point of the cell. Its own states, a split-off one or another valley may lie further into the gap."], "members": [{"member": "3.12% of the Al sites (3.4×10²⁰ cm⁻³)", "note": "In TASK the conduction edge is another state than in the other methods.", "r²SCAN": -0.011, "TASK": -0.016, "LAK": -0.014}, {"member": "6.25% of the Al sites (6.8×10²⁰ cm⁻³)", "note": "In TASK the conduction edge is another state than in the other methods.", "HSE06": -0.027, "r²SCAN": 0.007, "TASK": 0.004, "LAK": 0.004}, {"member": "12.5% of the Al sites (1.4×10²¹ cm⁻³)", "note": "In TASK the conduction edge is another state than in the other methods.", "HSE06": -0.013, "r²SCAN": 0.018, "TASK": 0.032, "LAK": 0.016}], "agreement": {"margin": 0.01, "all methods": {"on_each_member's_sign": {"agree": 1, "disagree": 1, "too_close_to_tell": 1}, "on_each_pair's_order": {"agree": 3, "disagree": 0}}, "TASK against r²SCAN": {"on_each_member's_sign": {"agree": 2, "disagree": 0, "too_close_to_tell": 1}, "on_each_pair's_order": {"agree": 3, "disagree": 0}, "mean_difference": 0.002, "mean_absolute_difference_as_percent_of_the_mean_size": 61.1, "mean_absolute_difference_in_changes_between_members_as_percent_of_their_mean_size": 65.5}, "LAK against r²SCAN": {"on_each_member's_sign": {"agree": 2, "disagree": 0, "too_close_to_tell": 1}, "on_each_pair's_order": {"agree": 3, "disagree": 0}, "mean_difference": -0.00267, "mean_absolute_difference_as_percent_of_the_mean_size": 22.2, "mean_absolute_difference_in_changes_between_members_as_percent_of_their_mean_size": 3.4}, "HSE06 against r²SCAN": {"on_each_member's_sign": {"agree": 0, "disagree": 1, "too_close_to_tell": 1}, "on_each_pair's_order": {"agree": 1, "disagree": 0}, "mean_difference": -0.0325, "mean_absolute_difference_as_percent_of_the_mean_size": 260.0, "mean_absolute_difference_in_changes_between_members_as_percent_of_their_mean_size": 27.3}}}, {"quantity": "the change in the gap once the lattice is free, in eV", "methods_and_checks": ["Plane-wave PAW calculations in VASP 6.6.1 (our patched build) of ordered supercells with the undoped lattice, on r²SCAN's structures (with rVV10 in a layered host), with no spin–orbit coupling. Our own script unfolds their bands onto the host's. None of these functionals has the carriers' dynamical screening, which narrows a real doped crystal's gap, and only the hybrid has part of their exchange. The gap's narrowing by carriers missed our check: for Si in β-Ga₂O₃ and Zn in GaAs, HSE06 gave only about 12% of that inferred from measurements, and the meta-GGAs about 5%. For 11 isovalent dopants in tetrahedral hosts and In₂O₃, HSE06's change of gap, with the lattice free, always had the measured sign, and a median error of 0.02 eV, or 18% (15 to 34% in the meta-GGAs). It missed our check on the differences between one host's dopants. The array's shape matters. For 147 dopants in two shapes of cell, scaled to one concentration, r²SCAN's change of gap differed by a median of 0.012 eV (28% of it), and for one in ten by over 0.04 eV, or more than its own size. The edges are the host's own, at Γ and at M, and each is the mean of any states that the dopant splits, at one k-point of the cell. Its own states, a split-off one or another valley may lie further into the gap. To that is added the undoped host's change of gap, in r²SCAN, under the strain that would free the doped cell."], "members": [{"member": "3.12% of the Al sites (3.4×10²⁰ cm⁻³)", "note": "In TASK the conduction edge is another state than in the other methods.", "r²SCAN": -0.009, "LAK": -0.012}, {"member": "6.25% of the Al sites (6.8×10²⁰ cm⁻³)", "note": "In TASK the conduction edge is another state than in the other methods.", "HSE06": -0.02, "r²SCAN": 0.014, "LAK": 0.011}, {"member": "12.5% of the Al sites (1.4×10²¹ cm⁻³)", "note": "In TASK the conduction edge is another state than in the other methods.", "HSE06": 0.012, "r²SCAN": 0.043, "LAK": 0.041}], "agreement": {"margin": 0.01, "all methods": {"on_each_member's_sign": {"agree": 1, "disagree": 1, "too_close_to_tell": 1}, "on_each_pair's_order": {"agree": 3, "disagree": 0}}, "LAK against r²SCAN": {"on_each_member's_sign": {"agree": 2, "disagree": 0, "too_close_to_tell": 1}, "on_each_pair's_order": {"agree": 3, "disagree": 0}, "mean_difference": -0.00267, "mean_absolute_difference_as_percent_of_the_mean_size": 12.1, "mean_absolute_difference_in_changes_between_members_as_percent_of_their_mean_size": 1.9}, "HSE06 against r²SCAN": {"on_each_member's_sign": {"agree": 1, "disagree": 1}, "on_each_pair's_order": {"agree": 1, "disagree": 0}, "mean_difference": -0.0325, "mean_absolute_difference_as_percent_of_the_mean_size": 114.0, "mean_absolute_difference_in_changes_between_members_as_percent_of_their_mean_size": 10.3}}}, {"quantity": "the Fermi level's depth into the valence band, in eV", "methods_and_checks": ["Plane-wave PAW calculations in VASP 6.6.1 (our patched build) of ordered supercells with the undoped lattice, on r²SCAN's structures (with rVV10 in a layered host), with no spin–orbit coupling. Our own script unfolds their bands onto the host's. The rise of the absorption edge, or of the Fermi level over the valence edge, missed our check: for 10 donors in oxides and GaN, HSE06's was always above the measured one, by a median of 0.24 eV, or 82%, and the meta-GGAs' by 0.23 to 0.29 eV. It had the right order in 39 of the 41 pairs of one lab's samples that differ by over 0.05 eV. Between two shapes of cell, for 120 donors and acceptors in r²SCAN, the dopant's effect on the Fermi level differed by a median of 0.006 eV (2% of its depth), and for one in ten by over 0.04 eV (9%). Its effect on the mass differed by under 4% of the mass for nine in ten."], "members": [{"member": "3.12% of the Al sites (3.4×10²⁰ cm⁻³)", "note": "In TASK the conduction edge is another state than in the other methods.", "r²SCAN": 0.143, "TASK": 0.146, "LAK": 0.133}, {"member": "6.25% of the Al sites (6.8×10²⁰ cm⁻³)", "note": "In TASK the conduction edge is another state than in the other methods.", "HSE06": 0.218, "r²SCAN": 0.197, "TASK": 0.202, "LAK": 0.184}, {"member": "12.5% of the Al sites (1.4×10²¹ cm⁻³)", "note": "In TASK the conduction edge is another state than in the other methods.", "HSE06": 0.271, "r²SCAN": 0.255, "TASK": 0.263, "LAK": 0.24}], "agreement": {"margin": 0.03, "all methods": {"on_each_member's_sign": {"agree": 3, "disagree": 0}, "on_each_pair's_order": {"agree": 3, "disagree": 0}}, "TASK against r²SCAN": {"on_each_member's_sign": {"agree": 3, "disagree": 0}, "on_each_pair's_order": {"agree": 3, "disagree": 0}, "mean_difference": 0.00533, "mean_absolute_difference_as_percent_of_the_mean_size": 2.7, "mean_absolute_difference_in_changes_between_members_as_percent_of_their_mean_size": 4.5}, "LAK against r²SCAN": {"on_each_member's_sign": {"agree": 3, "disagree": 0}, "on_each_pair's_order": {"agree": 3, "disagree": 0}, "mean_difference": -0.0127, "mean_absolute_difference_as_percent_of_the_mean_size": 6.4, "mean_absolute_difference_in_changes_between_members_as_percent_of_their_mean_size": 4.5}, "HSE06 against r²SCAN": {"on_each_member's_sign": {"agree": 2, "disagree": 0}, "on_each_pair's_order": {"agree": 1, "disagree": 0}, "mean_difference": 0.0185, "mean_absolute_difference_as_percent_of_the_mean_size": 8.2, "mean_absolute_difference_in_changes_between_members_as_percent_of_their_mean_size": 8.6}}}, {"quantity": "the holes' optical mass, in free electron masses", "methods_and_checks": ["Plane-wave PAW calculations in VASP 6.6.1 (our patched build) of ordered supercells with the undoped lattice, on r²SCAN's structures (with rVV10 in a layered host), with no spin–orbit coupling. Our own script unfolds their bands onto the host's. The masses missed our check against measured plasma energies: for 10 pairs of host and dopant, HSE06's median error was 32%, and the meta-GGAs' 19 to 34%. In HSE06, Mo in In₂O₃ got no mass, and counts as a miss. P in Ge was within 1%, Sn in In₂O₃ about 10% too light, C in GaAs 45% too heavy, and Nb in SrTiO₃ 65% too light. Two labs' masses for Al in ZnO themselves differ by a factor of 1.8. Between two shapes of cell, for 120 donors and acceptors in r²SCAN, the dopant's effect on the Fermi level differed by a median of 0.006 eV (2% of its depth), and for one in ten by over 0.04 eV (9%). Its effect on the mass differed by under 4% of the mass for nine in ten."], "members": [{"member": "3.12% of the Al sites (3.4×10²⁰ cm⁻³)", "note": "In TASK the conduction edge is another state than in the other methods.", "r²SCAN": 0.604, "TASK": 0.596, "LAK": 0.653}, {"member": "6.25% of the Al sites (6.8×10²⁰ cm⁻³)", "note": "In TASK the conduction edge is another state than in the other methods.", "HSE06": 0.628, "r²SCAN": 0.676, "TASK": 0.662, "LAK": 0.718}, {"member": "12.5% of the Al sites (1.4×10²¹ cm⁻³)", "note": "In TASK the conduction edge is another state than in the other methods.", "HSE06": 0.681, "r²SCAN": 0.721, "TASK": 0.707, "LAK": 0.763}], "agreement": {"margin": 0.05, "all methods": {"on_each_member's_sign": {"agree": 3, "disagree": 0}, "on_each_pair's_order": {"agree": 2, "disagree": 0, "too_close_to_tell": 1}}, "TASK against r²SCAN": {"on_each_member's_sign": {"agree": 3, "disagree": 0}, "on_each_pair's_order": {"agree": 2, "disagree": 0, "too_close_to_tell": 1}, "mean_difference": -0.012, "mean_absolute_difference_as_percent_of_the_mean_size": 1.8, "mean_absolute_difference_in_changes_between_members_as_percent_of_their_mean_size": 5.1}, "LAK against r²SCAN": {"on_each_member's_sign": {"agree": 3, "disagree": 0}, "on_each_pair's_order": {"agree": 2, "disagree": 0, "too_close_to_tell": 1}, "mean_difference": 0.0443, "mean_absolute_difference_as_percent_of_the_mean_size": 6.6, "mean_absolute_difference_in_changes_between_members_as_percent_of_their_mean_size": 6.0}, "HSE06 against r²SCAN": {"on_each_member's_sign": {"agree": 2, "disagree": 0}, "on_each_pair's_order": {"agree": 0, "disagree": 0, "too_close_to_tell": 1}, "mean_difference": -0.044, "mean_absolute_difference_as_percent_of_the_mean_size": 6.3, "mean_absolute_difference_in_changes_between_members_as_percent_of_their_mean_size": null}}}, {"quantity": "the holes' optical mass over that of the undoped host's rigid bands with as many, less one, in %", "methods_and_checks": ["Plane-wave PAW calculations in VASP 6.6.1 (our patched build) of ordered supercells with the undoped lattice, on r²SCAN's structures (with rVV10 in a layered host), with no spin–orbit coupling. Our own script unfolds their bands onto the host's. Between two shapes of cell, for 120 donors and acceptors in r²SCAN, the dopant's effect on the Fermi level differed by a median of 0.006 eV (2% of its depth), and for one in ten by over 0.04 eV (9%). Its effect on the mass differed by under 4% of the mass for nine in ten."], "members": [{"member": "3.12% of the Al sites (3.4×10²⁰ cm⁻³)", "note": "In TASK the conduction edge is another state than in the other methods.", "r²SCAN": 4.0, "TASK": 4.0, "LAK": 4.0}, {"member": "6.25% of the Al sites (6.8×10²⁰ cm⁻³)", "note": "In TASK the conduction edge is another state than in the other methods.", "HSE06": 0.0, "r²SCAN": 3.0, "TASK": 3.0, "LAK": 3.0}, {"member": "12.5% of the Al sites (1.4×10²¹ cm⁻³)", "note": "In TASK the conduction edge is another state than in the other methods.", "HSE06": 3.0, "r²SCAN": 5.0, "TASK": 5.0, "LAK": 5.0}], "agreement": {"margin": 8.0, "all methods": {"on_each_member's_sign": {"agree": 0, "disagree": 0, "too_close_to_tell": 3}, "on_each_pair's_order": {"agree": 0, "disagree": 0, "too_close_to_tell": 3}}, "TASK against r²SCAN": {"on_each_member's_sign": {"agree": 0, "disagree": 0, "too_close_to_tell": 3}, "on_each_pair's_order": {"agree": 0, "disagree": 0, "too_close_to_tell": 3}, "mean_difference": 0.0, "mean_absolute_difference_as_percent_of_the_mean_size": null, "mean_absolute_difference_in_changes_between_members_as_percent_of_their_mean_size": null}, "LAK against r²SCAN": {"on_each_member's_sign": {"agree": 0, "disagree": 0, "too_close_to_tell": 3}, "on_each_pair's_order": {"agree": 0, "disagree": 0, "too_close_to_tell": 3}, "mean_difference": 0.0, "mean_absolute_difference_as_percent_of_the_mean_size": null, "mean_absolute_difference_in_changes_between_members_as_percent_of_their_mean_size": null}, "HSE06 against r²SCAN": {"on_each_member's_sign": {"agree": 0, "disagree": 0, "too_close_to_tell": 2}, "on_each_pair's_order": {"agree": 0, "disagree": 0, "too_close_to_tell": 1}, "mean_difference": -2.5, "mean_absolute_difference_as_percent_of_the_mean_size": null, "mean_absolute_difference_in_changes_between_members_as_percent_of_their_mean_size": null}}}, {"quantity": "the lattice's mean linear strain over the dopants' density, in Å³", "methods_and_checks": ["r²SCAN in VASP 6.6.1 (our patched build): the stress of an ordered supercell, relaxed at the undoped lattice, over the host's stiffness. Against measured lattices, for 17 dopants in Si, Ge, diamond, GaAs, GaSb and two oxides, the median error in the strain over the dopants' density was 0.25 Å³, or 9%, with every sign right, which passed our check. In those oxides, Nb's in SrTiO₃ was 1% too large, and Sn's in In₂O₃ 37% too small. It has no layered host."], "members": [{"member": "3.12% of the Al sites (3.4×10²⁰ cm⁻³)", "note": "In TASK the conduction edge is another state than in the other methods.", "r²SCAN": 2.7}, {"member": "6.25% of the Al sites (6.8×10²⁰ cm⁻³)", "note": "In TASK the conduction edge is another state than in the other methods.", "r²SCAN": 2.69}, {"member": "12.5% of the Al sites (1.4×10²¹ cm⁻³)", "note": "In TASK the conduction edge is another state than in the other methods.", "r²SCAN": 2.69}]}]}